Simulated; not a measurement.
{"formula": "Zr4Co3Cu", "space_group": "Pmm2", "property": "altermagnetism and spin splitting", "method": {"name": "r²SCAN", "program": "dft", "known_error": "Its classing of a given order agreed with a second analysis for all 137 antiferromagnets in our tests, so it is as sure as the calculated order and structure."}, "notes": ["The remaining notes are on the crystal's structure and ground state.", "r²SCAN puts the magnetic metals Cr, Fe and Co too low in energy beside many of their compounds, so one that has been made can seem unstable, most of all where that element is among its competing phases.", "r²SCAN can give a metal moments that are too large, or that the real one lacks, and can choose the wrong order."], "values": {"is_altermagnet": false, "largest_spin_moment_within_a_sphere_μB": 1.04}, "structure": {"cell": {"a": 3.228, "b": 4.197, "c": 9.828}, "sites": [["Zr", "1a", 0, 0, 0], ["Zr", "1b", 0, 0.5, 0.2908], ["Zr", "1c", 0.5, 0, 0.5048], ["Zr", "1d", 0.5, 0.5, 0.7744], ["Co", "1a", 0, 0, 0.7307], ["Co", "1b", 0, 0.5, 0.5564], ["Co", "1c", 0.5, 0, 0.221], ["Cu", "1d", 0.5, 0.5, 0.064]], "relaxed_in": "r²SCAN", "starting_structure": "a calculated one from the Alexandria database"}, "ground_state": {"method": "r²SCAN", "program": "dft", "energy_above_hull_meV_per_atom": 66, "magnetic_order": "antiferromagnetic"}, "notes_on_the_results": {"notes": ["In the calculated order, spins are opposed in all of the Co1–Co2 pairs at 2.71 Å and in none of the Co1–Co1 pairs at 3.23 Å. An element's sites are numbered as they come in the structure. The real crystal's pattern can be another.", "It isn't an altermagnet, since a translation takes one spin's atoms to the other's, which makes the two spins' bands the same at every k-point. None of the orders that were searched is one."]}}